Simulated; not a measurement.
{"formula": "Ca2Mg2CuP3", "space_group": "P6_3/mmc", "property": "Seebeck coefficient against doping and temperature", "of": {"carriers": "holes"}, "method": {"name": "Boltzmann equation at a constant relaxation time, on HSE06's bands with spin–orbit coupling, as our own script fitted them to its levels and r²SCAN's", "program": "The DFT code and BoltzTraP2 26.3.1", "known_error": "In our tests on 16 doped crystals with gaps under 1 eV in r²SCAN, it missed 66 measured coefficients by 20 μV/K in the median, and nine in ten by under 70. Our checks add no k-points between the lines that a note describes, so a value can occasionally be off by several times what they show, above all where many bands cross near an edge, as in a supercell."}, "notes": ["Each mass is that of one parabolic band with as many holes and the same conductivity or Seebeck coefficient.", "While one sign of carrier conducts, the coefficient depends on how the relaxation time changes with energy, and not on its length. The second set of values has scattering in proportion to the density of states, which in doped crystals missed measurements by more, nearly always falling short, and sometimes had the wrong sign.", "The highest power factor is sought among the dopings of 10¹⁷ to 10²¹ per cm³ that give the coefficient the carriers' own sign, and leave the Fermi level within 0.5 eV of the gap.", "Doping only moves the Fermi level in the static crystal's bands, which is crude at 10²¹ per cm³. Phonon drag and polarons are left out, and whether the crystal can be so doped or so heated isn't calculated."], "caution": "Some of these results are doubtful; see the notes after them.", "values": {"net_doping_per_cm3": [1e+18, 1e+19, 1e+20, 1e+21], "seebeck_coefficient_microvolt_per_K": {"300 K": [492, 298, 119, 14], "600 K": [569, 371, 177, 28], "900 K": [597, 409, 212, 42]}, "seebeck_coefficient_with_scattering_by_density_of_states_microvolt_per_K": {"300 K": [430, 244, 105, 9], "600 K": [541, 345, 163, 19], "900 K": [581, 391, 199, 30]}, "seebeck_coefficient_by_axis_microvolt_per_K": {"a": {"300 K": [493, 298, 120, 14], "600 K": [570, 372, 178, 28], "900 K": [598, 409, 212, 42]}, "c": {"300 K": [null, null, null, null], "600 K": [null, null, null, null], "900 K": [null, null, null, null]}}, "conductivity_over_relaxation_time_1e18_per_ohm_m_s": {"300 K": [0.066, 0.66, 6.6, 55], "600 K": [0.065, 0.65, 6.5, 55], "900 K": [0.065, 0.64, 6.3, 54]}, "conductivity_over_relaxation_time_by_axis_1e18_per_ohm_m_s": {"a": {"300 K": [0.097, 0.97, 9.8, 83], "600 K": [0.097, 0.97, 9.7, 82], "900 K": [0.096, 0.95, 9.5, 80]}, "c": {"300 K": [null, null, null, null], "600 K": [null, null, null, null], "900 K": [null, null, null, null]}}, "undoped_seebeck_coefficient_microvolt_per_K": {"600 K": null, "900 K": null}, "undoped_seebeck_coefficient_with_scattering_by_density_of_states_microvolt_per_K": {"600 K": null, "900 K": 128}, "undoped_seebeck_coefficient_by_axis_microvolt_per_K": {"a": {"600 K": 31, "900 K": 41}, "c": {"600 K": null, "900 K": null}}, "undoped_conductivity_over_relaxation_time_1e18_per_ohm_m_s": {"600 K": 0.00014, "900 K": 0.0099}, "undoped_conductivity_over_relaxation_time_by_axis_1e18_per_ohm_m_s": {"a": {"600 K": 0.00019, "900 K": 0.014}, "c": {"600 K": null, "900 K": null}}, "undoped_carriers_of_each_sign_per_cm3": {"600 K": 990000000000000.0, "900 K": 7.7e+16}, "fermi_level_below_the_valence_band_top_eV": {"300 K": [-0.08, -0.01, 0.08, 0.47], "600 K": [-0.21, -0.09, 0.05, 0.47], "900 K": [-0.36, -0.18, 0.02, 0.47]}, "conductivity_mass_in_electron_masses": {"300 K": [0.43, 0.43, 0.43, 0.51], "600 K": [0.43, 0.43, 0.44, 0.52], "900 K": [0.44, 0.44, 0.44, 0.53]}, "seebeck_mass_in_electron_masses": {"300 K": [0.99, 1.0, 0.96, 0.47], "600 K": [0.9, 0.9, 0.85, 0.47], "900 K": [0.8, 0.8, 0.77, 0.47]}, "highest_power_factor_over_relaxation_time_1e10_W_per_m_K2_s": {"300 K": 9.7, "600 K": 20, "900 K": 30}, "doping_at_that_power_factor_per_cm3": {"300 K": 7e+19, "600 K": 1e+20, "900 K": 2e+20}, "seebeck_coefficient_at_that_power_factor_microvolt_per_K": {"300 K": 147, "600 K": 165, "900 K": 170}, "gap_of_these_bands_eV": 1.15}, "structure": {"cell": {"a": 4.142, "c": 21.77}, "sites": [["Ca", "4e", 0, 0, 0.1615], ["Mg", "4f", "1/3", "2/3", 0.543], ["Cu", "2c", "1/3", "2/3", 0.25], ["P", "2d", "1/3", "2/3", 0.75], ["P", "4f", "1/3", "2/3", 0.0796]], "relaxed_in": "r²SCAN", "starting_structure": "a calculated one, made by putting other elements into a structure from the Materials Project or the Crystallography Open Database and relaxing it with the learned potential PET-OMat"}, "ground_state": {"method": "r²SCAN", "program": "dft", "energy_above_hull_meV_per_atom": 15, "magnetic_order": "none"}, "notes_on_the_results": {"notes": ["The bands are r²SCAN's, corrected by a fit to HSE06's own levels at 34 k-points. Near the edges the fit misses a point that is left out of it by about 7 meV, on average.", "The bands have a gap of 1.15 eV, against a gap of 0.73 eV in r²SCAN with spin–orbit coupling.", "The sums count the calculated bands' states within 1.2 eV of the band edges, with BoltzTraP2's limit on the Fermi function's argument (fd._FD_XMAX) set to 60. For the second set, our script finds the mean squared velocity at each energy in bins of 0.005 meV, on up to eight randomly shifted k-meshes.", "BoltzTraP2 interpolated the bands from 240 k-points that symmetry leaves distinct, and misses further points near the edges by about 3 meV. The crystal's lattice planes lie up to 21.8 Å apart, so each k-point near a band edge was put on a line of 16 across the zone, at right angles to those planes. As a check, the sums were repeated with lines of half as many, and with a Fourier series that is smoother from one line to the next, each time with other random shifts. That changes the given tables of Seebeck coefficients and conductivities by 5% or less, with a coefficient's size taken as at least 86 μV/K and at most 500. Any that it changes by over 5%, or doesn't give, is null, as is an axis's coefficient wherever its conductivity is. So is any mass or power factor that rests on one, or itself changes by over 10%, or whose best doping isn't settled. The values along an axis are null wherever it conducts under 2% as well as the best, since the fit's errors of a few meV can exceed the bands' own dispersion along it.", "The undoped crystal's own electrons and holes change the coefficient by 10 μV/K or more up to 10¹⁸ per cm³ at 900 K, and the second set's often at heavier doping and lower temperature too. Those values hang on the gap, and on giving electrons and holes the same relaxation time.", "The undoped values hang on the gap, and the coefficient above all on the assumption that electrons and holes have the same relaxation time. At 600 and 900 K they hold only for a perfect crystal, since a real one's defects can outnumber so few carriers. At 300 K so few carriers cross the gap that they aren't given.", "The values without an axis are for grains of all orientations side by side. It can conduct under 5% as well along c as it does at best, so the coefficient there is of little use, and a few carriers of the other sign can set it.", "The remaining notes are on the crystal's structure and ground state.", "At its size, the gap in r²SCAN is typically 20 to 40% too narrow, by our tests, and can be under half the real one."]}, "run_times": {"this_property": ["r²SCAN+SOC single point with band energies, 5 runs (16 atoms, 98 k-points): from 8 s (bands at 4 k-points) to 47 s (bands at 36 k-points) on 16 vCPUs, summing to 2.3 min.", "Gaussian-process model of a hybrid's correction to the bands, 3 runs: 1 s each on 4 vCPUs (Intel Xeon), summing to 3 s.", "HSE06+SOC single point with band energies, 3 runs (16 atoms, 16 k-points, light settings): from 1.9 min (bands at 9 k-points) to 2.2 min (bands at 12 k-points) on 32 vCPUs (Intel Xeon), summing to 6.2 min.", "r²SCAN+SOC single point with band energies, 2 runs (16 atoms, 98 k-points, bands at 76 k-points): 89 s to 2.3 min each on 16 vCPUs (Intel Xeon).", "BoltzTraP2, band interpolation and Boltzmann transport, 3 runs (16 atoms, 9 bands): from 13 s (136 irreducible k-points) to 36 s (240 irreducible k-points) on 4 vCPUs (AMD EPYC), summing to 82 s.", "Together these used 5.0 vCPU-hours."]}}